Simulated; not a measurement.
{"formula": "LaZnAsO", "space_group": "P4/nmm", "property": "surface energy and band edges", "of": {"face": "(1 0 2)", "termination": "ZnO, with As at 0.50 Å beneath it as cut"}, "method": {"name": "r²SCAN on a slab, with HSE06 for the band edges that are marked so", "program": "dft", "known_error": "In our tests on ten faces, ionisation energies were on average 0.4 eV off in HSE06 and 0.8 in r²SCAN, and up to 1.1 and 1.7 too low (MgO), and seven faces' affinities 0.3 and 0.4 eV off on average, and up to 0.9 and 1.2; the surface energy is untested."}, "notes": ["The band edges are the crystal's own, and leave out the face's states in the gap.", "The cut breaks 8.0 La–As (3.41 Å), 4.0 La–O (2.38 Å), 4.0 Zn–As (2.56 Å) and 4.0 Zn–Zn (2.89 Å) bonds per nm², for the two new faces together.", "The Zn–Zn pairs were taken for bonds by their distances alone. Here those atoms are at most weakly bonded to each other, so those pairs are better read as contacts.", "The slab is bare and stoichiometric. A learned potential (PET-OMat) chose its cut and starting positions, from which r²SCAN relaxed it, with its middle held. A reconstruction may have been missed."], "values": {"surface_energy_J_per_m2": 0.67, "ionisation_energy_eV": 3.92, "electron_affinity_eV": 3.04, "ionisation_energy_hse06_eV": 4.1, "electron_affinity_hse06_eV": 2.78, "gap_at_face_eV": 0.69, "filled_surface_states_above_valence_top_eV": 0.19, "tensile_surface_stress_averaged_over_directions_N_per_m": 1.3, "outer_atoms_move_out_from_slab_middle_A": {"O": -0.09, "Zn": -0.32}}, "structure": {"origin_choice": 2, "cell": {"a": 4.09, "c": 9.109}, "sites": [["La", "2c", 0.25, 0.25, 0.3662], ["Zn", "2a", 0.75, 0.25, 0], ["As", "2c", 0.25, 0.25, 0.8314], ["O", "2b", 0.75, 0.25, 0.5]], "relaxed_in": "r²SCAN", "starting_structure": "a calculated one from the Materials Project", "slab": {"atoms": 48, "thickness_A": 18.3, "surface_cell": {"a": 4.09, "b": 12.24, "gamma": 90.0}}}, "ground_state": {"method": "r²SCAN", "program": "dft", "energy_above_hull_meV_per_atom": 0, "magnetic_order": "none"}, "notes_on_the_results": {"notes": ["The remaining notes are on the crystal's structure and ground state.", "At its size, the gap in r²SCAN is typically 20 to 40% too narrow, by our tests, and can be under half the real one."]}, "run_times": {"this_property": ["The learned potential PET-OMat, first guess at the structure, which DFT may not use (8 atoms): 14 s on 4 vCPUs (AMD EPYC).", "The learned potential PET-OMat, screening and relaxations of candidate slabs, 3 runs (at most 128 atoms): from 39 s (1 face) to 3.3 min (12 faces) on 16 vCPUs (AMD EPYC), summing to 4.7 min.", "r²SCAN relaxation in a fixed cell, 8 runs (cell with vacuum): from 21 s (24 atoms, 18 k-points, 6 steps) to 51 s (48 atoms, 12 k-points, 5 steps) on 16 vCPUs (AMD EPYC), summing to 4.3 min.", "r²SCAN single point, 8 runs (cell with vacuum): from 14 s (24 atoms, 21 k-points) to 86 s (40 atoms, 28 k-points) on 16 vCPUs, summing to 3.7 min.", "r²SCAN single point, 7 runs: from 8 s (8 atoms, 252 k-points) to 45 s (32 atoms, 8 k-points, cell with vacuum) on 4 vCPUs (AMD EPYC), summing to 2.8 min.", "r²SCAN single point with band energies, 4 runs (bands at 21 k-points, cell with vacuum): from 42 s (40 atoms, 28 k-points) to 57 s (40 atoms, 21 k-points) on 16 vCPUs (AMD EPYC), summing to 3.3 min.", "r²SCAN single point with band energies, 2 runs (8 atoms, bands at 1 k-point): 10 s (147 k-points) and 10 s (128 k-points) on 4 vCPUs (AMD EPYC).", "HSE06 single point with band energies (8 atoms, 147 k-points, bands at 3 k-points): 16 s on 16 vCPUs (AMD EPYC).", "HSE06 single point, 4 runs (8 k-points, cell with vacuum): from 8.5 min (24 atoms) to 60 min (32 atoms) on 16 vCPUs (AMD EPYC), summing to 2.0 h.", "Together these used 36 vCPU-hours.", "These runs were for 4 cuts of its faces together."]}}